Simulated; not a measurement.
{"formula": "CaZn3Sn4O12", "space_group": "Im-3", "property": "refractive index and optical absorption", "method": {"name": "r²SCAN by independent particles, moved to HSE06's gap, without excitons, local fields, phonons or spin–orbit coupling", "program": "dft", "known_error": "In our tests on 54 crystals with direct gaps over 1.2 eV, it missed the refractive index measured below the gap by 3% on average, while Abbe numbers were about a quarter too high, and absorption near the edge was often only half the measured."}, "notes": ["The onsets share the error of HSE06's gap. In our tests on 31 oxides and halides of Zn, Cd, Ga, In, Ge, Sn or Sb, HSE06's gap was nearly always narrower than the measured one, by 0.55 eV on average.", "The remaining notes are on the crystal's structure and ground state.", "The gap of an oxide of Zn, Cd, In or tetravalent Sn in r²SCAN is often half the real one."], "structure": {"cell": {"a": 7.718}, "sites": [["Ca", "2a", 0, 0, 0], ["Zn", "6b", 0, 0.5, 0.5], ["Sn", "8c", 0.25, 0.25, 0.25], ["O", "24g", 0, 0.1765, 0.3051]], "relaxed_in": "r²SCAN", "starting_structure": "a calculated one from the Open Quantum Materials Database"}, "values": {"refractive_index_at_long_wavelengths": 1.96, "electronic_permittivity": 3.86, "refractive_index_at_589_nm": 2.01, "abbe_number": 31, "onset_of_direct_absorption_at_1_per_μm_eV": 3.97, "onset_above_band_gap_eV": 0.82, "onset_of_direct_absorption_at_10_per_μm_eV": 4.66, "direct_absorption_at_589_nm_per_μm": 0, "efficiency_of_an_ideal_solar_cell_0.5_μm_thick_by_direct_absorption_percent": 0.6}, "ground_state": {"method": "r²SCAN", "program": "dft", "energy_above_hull_meV_per_atom": 73, "magnetic_order": "none"}, "notes_on_the_results": {"notes": ["Every transition is moved up by 1.13 eV, which makes the least direct gap 3.16 eV, as in HSE06. That is also its band gap, to within 0.02 eV.", "The transition across r²SCAN's least direct gap, at Γ, is forbidden or nearly so: its Kane energy 2|p|²/m is under 0.01 eV. The first transition at that point whose mean Kane energy is 1 eV or more lies 0.89 eV higher.", "Direct absorption that is under 1 per μm, but can still matter in a thick piece, begins at the least direct gap of 3.16 eV.", "Up to 10 eV, the mean ε₂, smoothed by 0.1 eV, has a peak of 5.2 at 8.8 eV.", "Sunlight (AM1.5G) offers 1.2 mA/cm² above the band gap of 3.14 eV, of which a film 500 nm thick on a mirror, with no reflection at its front, absorbs 0.2. With only the radiative loss of a perfect absorber with that gap, a film's efficiency would be 0.6%."]}, "run_times": {"this_property": ["HSE06 single point (20 atoms, 4×4×4 k-mesh): 18 s on 16 vCPUs (AMD EPYC).", "r²SCAN single point with independent-particle optics (20 atoms, 5×5×5 k-mesh, 146 bands, k·p interpolation between the k-points): 35 s on 4 vCPUs (AMD EPYC).", "r²SCAN single point with independent-particle optics (20 atoms, 5×5×5 k-mesh, 1 k-point for the optics, 33 empty bands): 14 s on 4 vCPUs (AMD EPYC).", "Together these used 8.1 vCPU-minutes."]}}